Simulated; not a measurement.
{"formula": "Ni2RhTe2", "space_group": "P2_1/m", "property": "altermagnetism and spin splitting", "method": {"name": "r²SCAN", "program": "dft", "known_error": "Its classing of a given order agreed with a second analysis for all 137 antiferromagnets in our tests, so it is as sure as the calculated order and structure."}, "notes": ["The values leave out spin–orbit coupling.", "The remaining notes are on the crystal's structure and ground state.", "r²SCAN can give a metal moments that are too large, or that the real one lacks, and can choose the wrong order."], "caution": "The crystal's structure or ground state is in some doubt; see the notes after the results.", "values": {"is_altermagnet": false, "largest_spin_moment_within_a_sphere_μB": 0.41}, "structure": {"cell": {"a": 6.178, "b": 3.816, "c": 7.803, "beta": 91.11}, "sites": [["Ni", "2e", 0.0032, 0.25, 0.3834], ["Ni", "2e", 0.2914, 0.25, 0.62], ["Rh", "2e", 0.9843, 0.25, 0.8658], ["Te", "2e", 0.7064, 0.25, 0.6126], ["Te", "2e", 0.7291, 0.25, 0.1304]], "relaxed_in": "r²SCAN", "starting_structure": "a calculated one from the Open Quantum Materials Database"}, "ground_state": {"method": "r²SCAN", "program": "dft", "energy_above_hull_meV_per_atom": 110, "magnetic_order": "antiferromagnetic", "kind_of_order_is_decided_in_this_method": false}, "notes_on_the_results": {"notes": ["In the calculated order, spins are parallel out to 6.01 Å, and opposed in all of the Ni1–Ni1 pairs at 6.18 Å and in none at 6.28 Å. An element's sites are numbered as they come in the structure. The real crystal's pattern can be another.", "It isn't an altermagnet, since a translation takes one spin's atoms to the other's, which makes the two spins' bands the same at every k-point. None of the orders that were searched is one.", "The remaining notes are on the crystal's structure and ground state.", "The magnetic order is undecided, since the lowest states are too close to rank with confidence."]}}